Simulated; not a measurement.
{"formula": "NaYTe4O10", "space_group": "P4_2/nbc", "property": "an insulator's quasiparticle gap, as photoemission measures it", "method": {"name": "G₀W₀, starting from the crystal as relaxed in r²SCAN", "program": "dft", "settings": {"start": "HSE06"}, "as_run": ["G₀W₀ from HSE06, by the DFT code, on the structure that r²SCAN relaxed in the DFT code, with the screening's full dependence on frequency and without spin–orbit coupling or phonons."], "by_quantity": ["band gap, least direct gap: G₀W₀ from HSE06"], "in_general": "One step of many-body perturbation theory corrects a starting functional's band edges for screened exchange and correlation. Excitons, phonons and spin–orbit coupling, which usually lower absorption edges, are left out. Started from r²SCAN it averaged 0.1 eV above 24 simple solids' measured gaps, and started from HSE06 0.3, scattering by 0.2. From r²SCAN, shallow filled d levels left gaps too narrow, by 1.4 eV in CuCl and 0.5 in ZnO, probably partly because our basis is incomplete. The DFT code calculates the quasiparticle levels. Our own scripts extrapolate them in plane waves and k-points, interpolate the corrections onto the crystal's denser bands, and for heavy atoms may estimate spin–orbit coupling from its effect in r²SCAN."}, "notes": ["G₀W₀ from HSE06, by the DFT code, on the structure that r²SCAN relaxed in the DFT code, with the screening's full dependence on frequency and without spin–orbit coupling or phonons."], "values": {"band_gap_by_G₀W₀_from_HSE06_in_eV": 5.69, "least_direct_gap_by_G₀W₀_from_HSE06_in_eV": 5.69, "excess_of_the_least_direct_gap_over_the_band_gap_by_G₀W₀_from_HSE06_in_eV": 0}, "structure": {"origin_choice": 2, "cell": {"a": 8.987, "c": 13.429}, "sites": [["Na", "4c", 0.25, 0.25, 0.25], ["Y", "4a", 0.25, 0.25, 0], ["Te", "16k", 0.0343, 0.5574, 0.1208], ["O", "8j", 0.5473, 0.5473, 0.25], ["O", "16k", 0.0299, 0.1245, 0.9477], ["O", "16k", 0.0936, 0.1695, 0.3716]], "relaxed_in": "r²SCAN", "starting_structure": "a measured one from the Crystallography Open Database"}, "notes_on_the_results": {"notes": ["Band gap by G₀W₀: 5.69 eV, direct, at Γ. Other k-points, in another valley or along a flat band, lie so near an edge in energy that whether the gap is direct is too close to tell. Taken at face value, the valence band is 0.02 eV lower at a point near k = (0.2, 0, 0.5) than at Γ. Here k is in the reciprocal axes of the conventional cell.", "In HSE06, G₀W₀'s two edge states lie 4.51 eV apart. With bare exact exchange in place of HSE06's exchange and correlation they would lie 11.5 eV apart, so screening takes back 5.8 eV. The quasiparticles' weights Z are 0.81 at the top and 0.84 at the bottom.", "Convergence: 8 k-points, with the screening and the empty bands cut off at 100 eV, give an unconverged 5.47 eV. Extrapolating the mesh, from 4 and 8 points, changes that by −0.01 eV. Extrapolating the basis, by runs with harder PAW files and cutoffs of up to 260 eV on a coarser mesh, from r²SCAN, and by a remainder that is fitted to higher cutoffs in small cells, changes it by +0.23 eV. The numerical error is about ±0.06 eV, mostly from the basis.", "Spin–orbit coupling narrows r²SCAN's gap by 0.04 eV."], "on_the_method": {"caveats": ["The numerical error is about ±0.06 eV, mostly from the basis."], "uncertainty_of_the_calculation": {"band gap": "0.06 eV"}}}, "run_times": {"this_calculation": ["G₀W₀@HSE06 quasiparticle energies with their ground state, 2 runs (64 atoms, 2,751 bands, 100 eV screening cutoff): 1.9 min (4 k-points) and 4.7 min (8 k-points) on 60 vCPUs.", "G₀W₀@r²SCAN quasiparticle energies with their ground state, 2 runs (64 atoms, 1 k-point): 40 s (2,751 bands, 100 eV screening cutoff) and 79 s (2,938 bands, 105 eV screening cutoff) on 16 vCPUs (AMD EPYC).", "G₀W₀@r²SCAN quasiparticle energies with their ground state, 2 runs (64 atoms, 1 k-point): 3.8 min (5,508 bands, 165 eV screening cutoff) and 8.3 min (10,614 bands, 260 eV screening cutoff) on 60 vCPUs (AMD EPYC).", "r²SCAN single point with band energies (64 atoms, 8 k-points, bands at 1 k-point): 29 s on 4 vCPUs (AMD EPYC).", "r²SCAN single point with band energies (64 atoms, 8 k-points, bands at 2 k-points): 10 s on 16 vCPUs (AMD EPYC).", "r²SCAN+SOC single point with band energies (64 atoms, 8 k-points, with a search for the band edges over many further k-points): 68 s on 16 vCPUs (AMD EPYC).", "Together these used 20 vCPU-hours."]}}